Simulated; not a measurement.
{"formula": "CaLa8Co2", "space_group": "C2/m", "property": "plasma frequency and Fermi velocity", "method": {"name": "r²SCAN", "program": "The DFT code and BoltzTraP2 26.3.1", "known_error": "In our tests on 28 metals, its plasma frequencies missed the measured ones by 13% in the median and were mostly too high, most of all in the magnets Fe and FeSn, at 1.7 and 2.6 times the measured."}, "notes": ["BoltzTraP2 interpolated the bands from 9673 irreducible k-points. The sums over the Fermi surface are at 300 K, without spin–orbit coupling. The plasma frequency is Drude's, unscreened. All electrons are taken to have one mean free path λ, which isn't calculated. Correlations that make electrons heavier are left out.", "The remaining notes are on the crystal's structure and ground state.", "r²SCAN puts the magnetic metals Cr, Fe and Co too low in energy beside many of their compounds, so one that has been made can seem unstable, most of all where that element is among its competing phases."], "structure": {"cell": {"a": 14.757, "b": 7.241, "c": 6.719, "beta": 93.07}, "sites": [["Ca", "2a", 0, 0, 0], ["La", "4i", 0.2272, 0, 0.8909], ["La", "4i", 0.4222, 0, 0.1863], ["La", "8j", 0.1298, 0.233, 0.4175], ["Co", "4i", 0.2718, 0, 0.3227]], "relaxed_in": "r²SCAN", "starting_structure": "a calculated one from the Alexandria database"}, "values": {"plasma_frequency_eV": 1.96, "rms_fermi_velocity_1e5_m_per_s": 2.2, "resistivity_times_mean_free_path_1e-16_ohm_m2": 30.7, "lowest_plasma_frequency_eV": 1.77, "highest_plasma_frequency_eV": 2.15, "resistivity_times_mean_free_path_along_best_axis_1e-16_ohm_m2": 26.4, "resistivity_times_mean_free_path_along_worst_axis_1e-16_ohm_m2": 34.5}, "ground_state": {"method": "r²SCAN", "program": "dft", "energy_above_hull_meV_per_atom": 67, "magnetic_order": "none"}, "notes_on_the_results": {"notes": ["The plasma frequency is 2.15 eV at 30° from [10−1], 1.94 at 11° from [101] and 1.77 along b, with a root mean square of 1.96. On their own k-mesh, these sums have 0.99 states per eV and atom at the Fermi level.", "The resistivity times λ is 26.4 × 10⁻¹⁶ Ω m² at 26° from [10−1], 32.2 at 15° from [101] and 34.5 along b, with a harmonic mean of 30.7."]}, "run_times": {"this_property": ["r²SCAN single point with band energies, 19 runs (11 atoms, 128 k-points): from 22 s (bands at 72 k-points) to 2.7 min (bands at 1,117 k-points) on 16 vCPUs, summing to 19 min.", "BoltzTraP2, band interpolation and Boltzmann transport, 4 runs (11 atoms, 9 bands): from 3 s (72 irreducible k-points) to 7 s (1,214 irreducible k-points) on 4 vCPUs (AMD EPYC), summing to 17 s.", "BoltzTraP2, band interpolation and Boltzmann transport, 2 runs (11 atoms, 9 bands): 27 s (3,349 irreducible k-points) and 4.5 min (9,673 irreducible k-points) on 32 vCPUs.", "Together these used 7.8 vCPU-hours."]}}